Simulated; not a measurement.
{"formula": "Bi2Te2Se", "space_group": "R-3m", "property": "point defect", "of": {"defect": "Pb on Bi's site"}, "method": {"name": "HSE06 supercell at one k-point, with the atoms held where r²SCAN+rVV10 left them after a search in PBEsol, and corrected for its size", "program": "VASP 6.6.1, with our DFT code for the band gap and the permittivities, and pydefect 0.10.1 for the correction", "known_error": "Only two deep acceptors' levels were checked, which were 0.06 and 0.13 eV deeper than measured."}, "notes": ["Charges from +1 to −1 were calculated, in a supercell of 50 atoms whose images lie 11.4 Å apart. There, at one mean-value k-point, away from Γ, VASP relaxed six defect structures with PBEsol, and then, with r²SCAN+rVV10, the best at each charge that the defect held. A relaxation stops, often at its first step in the second functional, once it is predicted to gain under 4 meV more in the first or 8 meV in the second, and that gain is counted. One that runs out of steps may have up to 50 meV left. The size correction (after Kumagai and Oba) uses a static permittivity of 18 to 83 by axis.", "Spin–orbit coupling is left out, and could move a level in the 6p shell of Pb by half an eV or more, though hardly one in its 6s shell.", "Only the nearest neighbours are listed, so longer bonds may be left out.", "A shallow level's depth isn't the hybrid's own, since the model takes its mass and permittivity from the study in r²SCAN.", "The remaining notes are on the crystal's structure and ground state.", "The ground state's two gaps alone don't show whether spin–orbit coupling has inverted the bands.", "Without spin–orbit coupling, the gap in r²SCAN+rVV10 of a compound of Pb, Bi or Po can be far wider than the real one, as it is in PbTe and Bi₂Te₃.", "With spin–orbit coupling a gap in r²SCAN+rVV10 is usually too narrow, unless the bands are inverted, so it needn't be nearer the real one than the gap without."], "values": {"host_band_gap_eV": 0.71, "stable_charges": [0, -1], "transition_levels": [{"charges": "0/-1", "above_valence_band_eV": 0.0, "below_conduction_band_eV": 0.71, "kind": "shallow acceptor"}]}, "structure": {"cell": {"a": 4.303, "c": 30.935}, "sites": [["Bi", "6c", 0, 0, 0.3931], ["Te", "6c", 0, 0, 0.2168], ["Se", "3a", 0, 0, 0]], "relaxed_in": "r²SCAN+rVV10", "starting_structure": "a calculated one from the Materials Project"}, "ground_state": {"method": "r²SCAN+rVV10", "program": "our DFT code", "energy_above_hull_meV_per_atom": 0, "magnetic_order": "none"}, "notes_on_the_results": {"notes": ["VASP then ran HSE06 on three of the defect's structures and on the perfect cell, with the atoms held. Those are the states that were stable in r²SCAN or might become so, and the hybrid hasn't tested any other charge. The valence-band top is the perfect cell's highest level, moved by r²SCAN's step from its k-point to the true top, and the gap of 0.7 eV is HSE06's by our DFT code. These values leave out spin–orbit coupling, which narrows the ground state's gap by 0.31 eV.", "As the Fermi level rises through the gap, the defect's charge goes from 0 to −1. (0/−1) is shallow: no deeper state of its hole was found, and a hydrogen-like model with a calculated band mass of 0.25 free-electron masses binds it by under 0.01 eV. No positive state was found to be stable in the gap (though the crossing (+1/−1) lies only 0.05 eV inside the valence band).", "Counting from the valence-band top, the study from r²SCAN+rVV10's energies, in the same gap, has (0/−1) shallow, under 0.01 eV from the valence-band top by a hydrogen-like model.", "At a charge of −1, it has 3 Te at 3.12 Å and 3 Se at 3.15 Å, where Bi had 3 Te at 3.04 Å and 3 Se at 3.10 Å."]}, "run_times": {"this_property": ["Our DFT code, r²SCAN single point, 2 runs (5 atoms): 3 s (64 k-points) and 4 s (338 k-points) on 4 vCPUs (AMD EPYC).", "Our DFT code, r²SCAN single point with band energies, 3 runs (5 atoms): from 6 s (147 k-points, bands at 3 k-points) to 7 s (147 k-points, bands at 88 k-points) on 4 vCPUs (AMD EPYC), summing to 19 s.", "Our DFT code, HSE06 single point with band energies (5 atoms, 100 k-points, bands at 4 k-points): 6.5 min on 16 vCPUs (AMD EPYC).", "Our DFT code, r²SCAN DFPT Γ-point phonons, permittivity and Born charges with their ground state (5 atoms, 338 k-points, further k-points of its own for the field's response): 79 s on 16 vCPUs (AMD EPYC).", "pydefect, finite-size charge corrections, 8 runs: 2 to 4 s each on 4 vCPUs, summing to 21 s.", "Its runs, timed or not, include those on the perfect crystal, and the semilocal search for the defect's structures."]}}